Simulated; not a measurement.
{"formula": "K3Sr2AmO6", "space_group": "C2/m", "property": "Bader charges", "method": {"name": "r²SCAN, with Bader's analysis of the density", "program": "our DFT code", "known_error": "In our tests on over 100 crystals, our DFT code's and VASP's mean charges of an element differed by 0.01 e in the median, and by about 0.3 e at most, in perchlorates, where our DFT code's match a calculation with all the electrons."}, "notes": ["A Bader charge is not an oxidation state: in a salt it's usually smaller, and in an alloy it also counts how the atoms share the space.", "Our own script averages the atoms' charges, and gives any maximum of the density on a bond between two like atoms of a non-metal or metalloid to those atoms.", "The values leave out spin–orbit coupling.", "The remaining notes are on the crystal's structure and ground state.", "Nearly all the compounds of Am from which the hull is built are copies of like elements' compounds, so a missing competing phase is likelier than usual.", "A partly filled 5f shell has several states in r²SCAN, and a calculation can end in one that is up to 0.1 eV per atom above the lowest, with another gap and another ranking of the magnetic orders. In our tests against measurement, r²SCAN bound trivalent americium too weakly, by about 0.8 eV for each Am atom, and tetravalent by 0.4. So it can make americium divalent where it really isn't.", "r²SCAN puts the filled 5f levels of americium too high and the empty ones too low, so the real gap may be much wider than r²SCAN's, as it was by 1.5 to 2 eV in our tests of three dioxides.", "With spin–orbit coupling a gap in r²SCAN is usually too narrow, so it needn't be nearer the real one than the gap without.", "r²SCAN can choose the wrong magnetic order, or give one to a crystal that really has none."], "caution": "The crystal's structure or ground state is in some doubt; see the notes after the results.", "values": {"mean_charges_e": {"K": 0.81, "Sr": 1.56, "Am": 2.35, "O": -1.32}, "mean_basin_volumes_Å3": {"K": 19.7, "Sr": 17.2, "Am": 15.0, "O": 16.7}}, "structure": {"cell": {"a": 6.253, "b": 10.818, "c": 6.52, "beta": 108.81}, "sites": [["K", "2a", 0, 0, 0], ["K", "4g", 0, 0.3335, 0], ["Sr", "4h", 0, 0.1667, 0.5], ["Am", "2d", 0, 0.5, 0.5], ["O", "4i", 0.2751, 0, 0.6924], ["O", "8j", 0.2103, 0.3547, 0.6944]], "relaxed_in": "r²SCAN", "starting_structure": "a guess, made by putting other elements into another crystal's structure, with its cell estimated from like compounds, by learned potentials and a fit to DFT's volumes"}, "ground_state": {"method": "r²SCAN", "program": "our DFT code", "energy_above_hull_meV_per_atom": 0, "magnetic_order": "ferromagnetic", "kind_of_order_is_decided_in_this_method": false}, "notes_on_the_results": {"notes": ["The remaining notes are on the crystal's structure and ground state.", "The ground state's moments on americium are the spins alone, without the orbital moments that spin–orbit coupling brings. The real moments on americium, and their order, may be quite different, or they may vanish.", "The magnetic order is undecided, since the lowest states are too close to rank with confidence.", "The gap depends on the order: in r²SCAN and on the same k-points, another state, with opposed spins and no net moment, has a gap that is 0.08 eV wider."]}, "run_times": {"this_property": ["Our DFT code, r²SCAN single point with Bader charges (12 atoms, 192 k-points, spin-polarised): 43 s on 16 vCPUs (Intel Xeon)."]}}